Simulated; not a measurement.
{"formula": "LaY2Sn7", "space_group": "Cmmm", "property": "electric field gradients and quadrupole couplings", "method": {"name": "r²SCAN", "program": "dft", "known_error": "In our tests on 74 crystals, 83 quadrupole couplings of various elements lay typically 10% from the measured ones, and within 25% four times in five, though small ones can be far off."}, "notes": ["The gradients are for atoms at rest. Vzz is the tensor's principal value of largest size. A coupling is the size of eQVzz/h, for the isotope's tabulated quadrupole moment Q (Stone, IAEA, INDC(NDS)-0833, 2021). A site's number counts its element's sites in the structure's order.", "Spin–orbit coupling is left out, which can move the gradients at and beside Sn. In our tests it moved some heavy elements' by next to nothing, and Bi's in Bi₂Se₃ by over half."], "caution": "Some of these results are doubtful; see the notes after them.", "structure": {"cell": {"a": 4.441, "b": 26.867, "c": 4.51}, "sites": [["La", "2a", 0, 0, 0], ["Y", "4j", 0, 0.3104, 0.5], ["Sn", "2c", 0.5, 0, 0.5], ["Sn", "4i", 0, 0.2127, 0], ["Sn", "4i", 0, 0.4007, 0], ["Sn", "4j", 0, 0.0985, 0.5]], "relaxed_in": "r²SCAN", "starting_structure": "a calculated one from the Open Quantum Materials Database"}, "values": {"sites": {"La": {"Vzz_1e21_V_per_m2": 0.92, "asymmetry": 0.99, "isotope": "139La", "quadrupole_coupling_size_MHz": 4.58, "highest_NQR_line_MHz": 0.879}, "Y": {"Vzz_1e21_V_per_m2": 0.49, "asymmetry": 0.88}, "Sn1": {"Vzz_1e21_V_per_m2": 27.5, "asymmetry": 0.06}, "Sn2": {"Vzz_1e21_V_per_m2": 16.4, "asymmetry": 0.98}, "Sn3": {"Vzz_1e21_V_per_m2": -10.7, "asymmetry": 0.01}, "Sn4": {"Vzz_1e21_V_per_m2": -9.91, "asymmetry": 0.28}}}, "ground_state": {"method": "r²SCAN", "program": "dft", "energy_above_hull_meV_per_atom": 33, "magnetic_order": "none"}, "notes_on_the_results": {"notes": ["At La, a coarser mesh of k-points changes the gradient by 6%.", "At Y, Sn1, Sn2, Sn3 and Sn4, a coarser mesh of k-points may change the gradient by up to a quarter, or by 0.04 × 10²¹ V/m² where it is small.", "Where the asymmetry is near 1, Vzz's sign and axis say little."]}, "run_times": {"this_property": ["r²SCAN single point with electric field gradients, 2 runs (10 atoms): 18 s (720 k-points) and 28 s (1,440 k-points) on 16 vCPUs (AMD EPYC)."]}}